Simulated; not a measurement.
{"property": "core-level binding energies and their shifts (XPS)", "surface": "bare Rh(111)", "species": "CH2 (methylene), after a reaction on the surface. It is split into CH (bonded to the surface's Rh) and H (bonded to the surface's Rh). Within the adsorbate 1 C–H bond opened.", "structure_from": "r²SCAN+rVV10 in our DFT code relaxed it, after a search with a learned potential. That search was for the whole adsorbate and met this product on the way, so other products may lie lower, and the barrier to it wasn't calculated. In that functional it lies at -4.86 eV from the clean slab and the free adsorbate.", "series": ["Core levels of the products of the adsorption of CHx on bare Rh(111), changing the number of H", "Core levels of the products of the adsorption of CH2 on the close-packed faces of bare metals, changing the metal"], "slab": "The slab was cut from the bulk crystal, with 4 atomic layers. The lowest 2 are held at the bulk's places. Here its cell has 64 Rh, C and 2 H in all, on 0.99 nm², which makes 1.01 of the added species per nm².", "definition": "A binding energy is the energy that takes one electron out of that atom's core shell, with the other electrons relaxed and the nuclei held, as in the main line of an X-ray photoelectron spectrum (XPS). It counts from the Fermi level. For a shift from a gas, the clean face's work function is added. A shift is this line less the other, so that a positive one is a higher binding energy. Its initial-state part is the change in the depth of the shell's Kohn–Sham level without a hole, and its final-state part is the rest, which is negative where the hole is better screened. Satellites, multiplets and vibrations are left out.", "method": "Plane-wave PAW DFT in VASP 6.6.1, in r²SCAN, RPBE and PBEsol, all on that one structure, with a cutoff of 450 eV, real-space projectors, Gaussian smearing of 0.15 eV, a Γ-centred 3×3 mesh, and the Coulomb kernel cut off across the vacuum. The PAW files are Rh, C and H. Each energy is the difference of two self-consistent total energies, with and without the hole (ΔSCF). The hole is spherical and has no spin, and the rest of the core is frozen. The runs have no spin. The electron goes to the Fermi level. Our own classical correction, for a charge and its mirror image with the calculated dipole, takes out the repulsion of the hole's periodic images. Charges are Bader's, from critic2, and count the hole's own. They're only a rough guide to a shift, since a hole makes its atom's basin swell, and the border between two atoms of one element moves easily. So a species' gain of Bader electrons overstates what the hole draws from the slab, most of all where its atom is bonded to the surface. A bond here is a distance within about 0.4 Å of the sum of two covalent radii.", "scale": "The calculation gives only differences, so each functional is made to match one measured line of each element, which no shift depends on: C 1s at 290.84 eV in CH4 gas (as given by Wang and Chong, 2025); Rh 3d5/2 at 307.2 eV from the Fermi level in rhodium (as given by the X-Ray Data Booklet).", "known_errors": "Our lab check was on faces of metals, clean and with atoms or small molecules. r²SCAN missed 19 measured shifts of the substrate's own top atoms by 0.07 eV on average, or 20% of their mean size (RPBE by 0.06 eV and PBEsol by 0.06 eV), and by 0.1 at most, and had the right sign in 15 of the 15 of 0.2 eV or more. It missed 34 binding energies by 0.20 eV on average, or 0.05% (RPBE by 0.26 eV and PBEsol by 0.27 eV), and by 0.7 at most. In a change of those from one species or surface to another it missed by 0.29 eV, or 23% of the changes' mean size. That met our own marks. On the molecules by which we chose the PAW files, r²SCAN's shifts differed on average from those of all-electron PySCF, whose whole core relaxes, by 0.05 eV for C (1%; 10 molecules; 0.03 eV in the final-state part alone). No all-electron calculation has tested the frozen core of Rh. In tests on Al, Cu or Ru, a line moved by 0.02 eV on average and 0.07 at most with the holes twice as far apart, at the same coverage (6 holes, in PBEsol); by 0.01 eV on average and 0.02 at most with a finer k-mesh (6 holes, in PBEsol); by 0.04 eV on average and 0.14 at most with a cutoff of 600 eV and exact projectors (6 holes, in r²SCAN). At the top of a tall species the holes' distance moved one by 0.11 eV. No thicker slab of a metal was tested. No shift of a surface species from a free molecule was checked against measurements, and such a one also has the error of the face's vacuum level. The lines are for this coverage, and include the field of the species in the other cells. In three PBEsol tests outside metals, a quarter of the coverage moved a line by 0.14 to 0.37 eV, or 14 to 27% of the species' change to the vacuum level. A line also depends on its structure: bonds 0.02 Å shorter moved one molecule's Hf 4f by 0.22 eV.", "substrate": {"about": "Its own lines are of a hole in a supercell of 64 atoms of the bulk crystal, at the slab's calculated lattice. The scales' crystals have lattices of their own, so even a pure metal's line can differ a little from the one that sets its scale.", "binding_energy_eV": {"Rh 3d5/2": {"r²SCAN": 307.22, "RPBE": 307.22, "PBEsol": 307.22}}, "clean_face's_work_function_eV": {"r²SCAN": 5.14, "RPBE": 4.97, "PBEsol": 5.29}, "work_function_with_the_species_in_r²SCAN_eV": 5.01}, "lines": [{"line": "C 1s", "atom": "C1", "which_is": "C in CH, bonded to H, and to 3 Rh of the surface", "atoms_like_it_with_itself": 1, "bond_lengths_ang": {"H": [1.1], "surface Rh": [1.95, 1.96, 1.97]}, "height_over_the_clean_face's_outermost_heavy_atom_ang": 1.2, "binding_energy_eV": {"r²SCAN": 283.36, "RPBE": 283.46, "PBEsol": 283.61}, "shifts": [{"from": "free CH4's C bonded to 4 H", "eV": {"r²SCAN": -2.35, "RPBE": -2.41, "PBEsol": -1.94}, "initial-state_part_in_r²SCAN_eV": 2.69, "final-state_part_in_r²SCAN_eV": -5.04}], "in_r²SCAN": {"bader_charge_without_and_with_the_hole_e": [-0.38, -0.94], "species'_gain_of_bader_electrons_with_the_hole": 1.24, "correction_for_the_hole's_images_already_included_eV": 0.0}}, {"line": "Rh 3d5/2", "atom": "Rh2", "which_is": "surface Rh bonded to H and 9 Rh, and to C of the species", "atoms_like_it_with_itself": 1, "bond_lengths_ang": {"H": [1.84], "Rh": "2.66 to 2.77", "species C": [1.97]}, "height_over_the_clean_face's_outermost_heavy_atom_ang": 0.1, "binding_energy_eV": {"r²SCAN": 307.14, "RPBE": 307.12, "PBEsol": 307.09}, "shifts": [{"from": "the substrate's own line", "eV": {"r²SCAN": -0.08, "RPBE": -0.1, "PBEsol": -0.13}, "initial-state_part_in_r²SCAN_eV": -0.28, "final-state_part_in_r²SCAN_eV": 0.2}], "in_r²SCAN": {"bader_charge_without_and_with_the_hole_e": [0.11, -0.03], "correction_for_the_hole's_images_already_included_eV": 0.0}}, {"line": "Rh 3d5/2", "atom": "Rh3", "which_is": "surface Rh bonded to H and 9 Rh", "atoms_like_it_with_itself": 2, "bond_lengths_ang": {"H": [1.85], "Rh": "2.62 to 2.76"}, "height_over_the_clean_face's_outermost_heavy_atom_ang": 0.0, "binding_energy_eV": {"r²SCAN": 306.75, "RPBE": 306.75, "PBEsol": 306.74}, "shifts": [{"from": "the substrate's own line", "eV": {"r²SCAN": -0.47, "RPBE": -0.47, "PBEsol": -0.48}, "initial-state_part_in_r²SCAN_eV": -0.52, "final-state_part_in_r²SCAN_eV": 0.05}], "in_r²SCAN": {"bader_charge_without_and_with_the_hole_e": [0.0, -0.12], "range_of_the_like_atoms'_initial-state_shifts_from_this_one_eV": [0.0, 0.06], "correction_for_the_hole's_images_already_included_eV": 0.0}}, {"line": "Rh 3d5/2", "atom": "Rh4", "which_is": "surface Rh bonded to 9 Rh, and to C of the species", "atoms_like_it_with_itself": 2, "bond_lengths_ang": {"Rh": "2.62 to 2.78", "species C": [1.96]}, "height_over_the_clean_face's_outermost_heavy_atom_ang": 0.1, "binding_energy_eV": {"r²SCAN": 307.12, "RPBE": 307.1, "PBEsol": 307.07}, "shifts": [{"from": "the substrate's own line", "eV": {"r²SCAN": -0.1, "RPBE": -0.12, "PBEsol": -0.14}, "initial-state_part_in_r²SCAN_eV": -0.27, "final-state_part_in_r²SCAN_eV": 0.17}], "in_r²SCAN": {"bader_charge_without_and_with_the_hole_e": [0.07, -0.07], "correction_for_the_hole's_images_already_included_eV": 0.0}}], "agreement_of_the_functionals": {"shifts_whose_sign_they_agree_on": 3, "shifts_whose_sign_they_disagree_on": 0, "other_shifts_within_0.1_eV_of_zero_in_one_or_more": 1, "their_mean_span": "0.14 eV, or 19% of the shifts' mean size"}, "clean_face's_top_atoms'_binding_energies_in_r²SCAN_eV": ["Rh bonded to 9 Rh, 0.0 Å deep: 306.79", "Rh bonded to 12 Rh, 2.2 Å deep: 307.41"], "structure": {"about": "In Å, with z along the outward normal. The atoms with lines are numbered, and the rest of the species and the slab's nearest atoms follow.", "cell_ang": [[10.714, 0.0, 0.0], [-5.357, 9.279, 0.0], [0.0, 0.0, 19.0]], "atoms": ["C1 0.00 0.00 0.00", "Rh2 -1.42 -0.80 -1.11", "Rh3 -0.02 -3.17 -1.20", "Rh4 1.35 -0.83 -1.15", "H 0.03 -0.01 1.10", "H -1.40 -2.42 -0.22", "Rh -0.05 1.57 -1.14", "Rh 1.29 -5.44 -1.23", "Rh 3.97 -0.80 -1.23", "Rh 2.63 -3.12 -1.23", "Rh -0.05 -4.67 -3.39", "Rh -4.08 -0.80 -1.23", "Rh -1.39 -5.46 -1.24", "Rh 1.28 -2.35 -3.39", "Rh -1.38 -2.35 -3.37", "Rh -2.76 -3.13 -1.20", "Rh 2.62 -0.03 -3.39", "Rh -2.77 1.54 -1.24", "Rh 2.66 1.54 -1.24", "Rh -2.72 -0.03 -3.39", "Rh -0.05 -0.03 -3.39"]}, "run_times": ["the ground state of a slab in VASP, in PBEsol and then RPBE and then r²SCAN (67 atoms): 1,477 s on 16 vCPUs (AMD EPYC).", "a core hole of a slab in VASP, in PBEsol and then RPBE and then r²SCAN, 4 runs (67 atoms): 1,503 to 2,264 s each on 16 vCPUs (AMD EPYC, Intel Xeon)."]}